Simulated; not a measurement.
{"subject": "GaN with Cl on 2.78% of the N sites (1.2×10²¹ cm⁻³)", "series": ["Dopants on 2.78% of the N sites of GaN (1.2×10²¹ cm⁻³)", "Cl on N in GaN"], "host": {"name": "GaN", "space_group": "P6_3mc", "conventional_vectors_ang": {"a": [1.592, 2.757, 0.0], "b": [1.592, -2.757, 0.0], "c": [0.0, 0.0, -5.184]}, "about": "Its lattice was relaxed beforehand in our DFT code, with r²SCAN.", "conduction_edge_at": "Γ", "valence_edge_at": "Γ"}, "cell": {"about": "One neutral dopant in a periodic cell with the undoped lattice, so the dopants form an ordered array, all of them substitutional, with no pairs, clusters or compensating defects. It doesn't show whether so much can be dissolved, or how much of it would be active in a real sample. In particular, one neutral dopant can't form a negative DX centre by taking another's electron.", "formula": "Ga36N35Cl", "nearest_dopants_apart_ang": 9.6, "vectors_ang": [[4.776, -8.272, 0.0], [-4.776, -8.272, 0.0], [0.0, 0.0, -10.369]]}, "structure": {"method": "r²SCAN in VASP 6.6.1 (our patched build), on a k-mesh of 3×3×3, through Γ, with our own optimiser. PBEsol first relaxed 6 starts with no symmetry in a cell of 72 atoms: the dopant on its site, with its neighbours moved out or in, with a bond broken in either of two ways, and shaken. r²SCAN then relaxed the lowest few there, each with the symmetry that it nearly had, and the best once more with no symmetry and a bond stretched. That search was repeated in a cell of 32 atoms, where free electrons cost more, and its best form, if new, was tried too. A form with less symmetry is taken only if it's lower by about 0.03 eV. In r²SCAN, a dopant whose valence differs from the replaced atom's began with a moment, and unless one is given lost it, or was lower without it. A hybrid's own relaxation, which wasn't run, might trap a carrier that this leaves free.", "known_error": "The search can miss a lower form for a dopant with two or more spare electrons. ", "site": "N site, beside 4 Ga", "point_group": "3m", "keeps_the_site's_symmetry": true, "dopant's_move_ang": 0.03, "bonds_ang": ["Ga 2.368", "Ga 2.368", "Ga 2.368", "Ga 2.406"], "the_replaced_atom's_bonds_ang": ["Ga 1.946", "Ga 1.946", "Ga 1.946", "Ga 1.954"], "atoms_near_the_dopant_ang": ["Cl 0.000 0.000 0.000", "Ga 0.000 2.222 0.820", "Ga -1.924 -1.111 0.820", "Ga 1.924 -1.111 0.820", "Ga 0.000 0.000 -2.406", "N -1.586 -2.786 0.015", "N 1.620 2.767 0.015", "N 1.586 -2.786 0.015", "N 3.206 0.020 0.015", "N -1.620 2.767 0.015", "N -3.206 0.020 0.015", "N 0.000 1.878 -2.601", "N -1.627 -0.939 -2.601", "N 1.627 -0.939 -2.601", "N 0.000 1.855 2.679", "N -1.606 -0.927 2.679", "N 1.606 -0.927 2.679", "Ga 0.000 0.000 3.281", "Ga -1.593 -2.768 -1.940", "Ga 1.601 2.763 -1.940", "Ga 1.593 -2.768 -1.940", "Ga 3.193 0.005 -1.940", "Ga -1.601 2.763 -1.940", "Ga -3.193 0.005 -1.940", "Ga 0.000 -3.690 0.687", "Ga 3.196 1.845 0.687", "Ga -3.196 1.845 0.687"]}, "lattice_strain": {"method": "r²SCAN in VASP 6.6.1 (our patched build): the doped cell's stress, less the undoped cell's and corrected for the plane waves' cutoff and the forces left on its atoms, over the host's stiffness. This is the strain that would free the cell, to first order, averaged over the dopant's orientations. It includes the free carriers' own effect. The bands below are at the undoped lattice, and the gap's further change is the undoped host's under this strain, in r²SCAN.", "known_error": "Against measured lattices, for 17 dopants in Si, Ge, diamond, GaAs, GaSb and two oxides, the median error in the strain over the dopants' density was 0.25 Å³, or 9%, with every sign right, which passed our check. In those oxides, Nb's in SrTiO₃ was 1% too large, and Sn's in In₂O₃ 37% too small. It has no layered host.", "mean_linear_strain_percent": 0.936, "by_axis_percent": {"across c": 0.836, "along c": 1.137}, "linear_strain_over_the_dopants'_density_ang3": 7.67, "gap's_further_change_eV": -0.205}, "bands": {"method": "Each method is a self-consistent run in VASP 6.6.1 (our patched build) on the structure above, with a Gaussian smearing of 0.08 eV and no spin–orbit coupling. Our own script unfolds its orbitals by projecting them on the host's Bloch states. A doped cell's band edge is where most of the weight of the host's edge state has gone, so the dopant's own states may lie in the gap beyond it. Where the dopant splits degenerate states, an edge or valley is the mean of those that fold onto one k-point of the cell. Changes are from the same cell with no dopant, and an edge's own shift is against the mean potential at the cores of the host's atoms beyond the dopant's neighbours. A share on an atom is that of the weight within all the atoms' spheres. Carriers count as free where over half of their orbital (or 35%, if that gives a whole number of them) lies on the host's few states nearest the edge, or nearly all on its nearest dozen, and the edge itself holds some. Two filled orbitals that share one such state evenly count as one. The plane waves reach 430 eV, with the PAW files Cl_GW, Ga_d_GW and N_GW. The undoped host's Fermi surface for that many carriers comes from fine k-meshes of its primitive cell, in the same method, at 0 K, and gives the rigid bands' values. The unfolded band's shift and slope at one pair of k-points then give the values with the dopant, and those with the same carriers in a uniform background in its place. Those points lie away from the array's Bragg planes, on HSE06's surface for the nearest of 0.5, 1, 2 or 3 carriers in the cell. An ordered array also slows an orbital just by mixing in the host's states that it folds nearby, as a random alloy wouldn't. So the slope is divided by that which the same mixture of up to 14 of the nearest would have in the rigid bands. The Fermi level and the edges keep the array's repulsion between those states, except among nearly level ones, whose mean is taken. The optical mass is ne²/ε₀ωp², with ωp unscreened, so a measured plasma edge lies lower by about √ε∞. It has no enhancement by phonons. None of these functionals has the carriers' dynamical screening, which narrows a real doped crystal's gap, and only the hybrid has part of their exchange. The absorption edge is the lowest vertical transition that the carriers don't block, whether or not it's allowed, with no excitons or band tails. The band that holds no carriers is taken to shift as its edge does. The array folds host states near the conduction edge onto each other, and the dopant's self-consistent potential mixes them. The scattering potential is the root-mean-square matrix element between those that first become nearly level, about 1.21 eV from the edge and 0.61 Å⁻¹ apart, times the cell's volume. Where a second band is nearly level at the same wavevector, the mean includes the element with it too, which may be zero by symmetry. In the Born approximation the rate of scattering between them goes as its square. It isn't a mobility, and says nothing of scattering between other states. It's left out where the dopant mixes them strongly with further levels.", "known_error": "The masses missed our check against measured plasma energies: for 10 pairs of host and dopant, HSE06's median error was 32%, and the meta-GGAs' 19 to 34%. In HSE06, Mo in In₂O₃ got no mass, and counts as a miss. P in Ge was within 1%, Sn in In₂O₃ about 10% too light, C in GaAs 45% too heavy, and Nb in SrTiO₃ 65% too light. Two labs' masses for Al in ZnO themselves differ by a factor of 1.8. The rise of the absorption edge, or of the Fermi level over the valence edge, missed our check: for 10 donors in oxides and GaN, HSE06's was always above the measured one, by a median of 0.24 eV, or 82%, and the meta-GGAs' by 0.23 to 0.29 eV. It had the right order in 39 of the 41 pairs of one lab's samples that differ by over 0.05 eV. The gap's narrowing by carriers missed our check: for Si in β-Ga₂O₃ and Zn in GaAs, HSE06 gave only about 12% of that inferred from measurements, and the meta-GGAs about 5%. In our tests on F in ZnO and Al in Si, a cutoff of 620 eV with finer grids moved the meta-GGAs' change of gap, Fermi level and mass by at most 1%. For Al in 54 atoms of Si, a finer k-mesh moved HSE06's by 3%, 1% and under 1%. The array's shape matters. For 147 dopants in two shapes of cell, scaled to one concentration, r²SCAN's change of gap differed by a median of 0.012 eV (28% of it), and for one in ten by over 0.04 eV, or more than its own size. Between two shapes of cell, for 120 donors and acceptors in r²SCAN, the dopant's effect on the Fermi level differed by a median of 0.006 eV (2% of its depth), and for one in ten by over 0.04 eV (9%). Its effect on the mass differed by under 4% of the mass for nine in ten.", "HSE06, a screened hybrid": {"k_mesh": "2×2×2, shifted off Γ", "spin": "It was run without spin.", "outcome": "Each dopant gives 2 free electrons to the host's conduction band, or 2.4×10²¹ cm⁻³.", "undoped_gap_eV": 3.199, "gap_change_eV": -0.213, "conduction_edge": {"shift_eV": -0.309, "weight_kept_percent": 97, "on_the_dopant_percent": 0.8}, "valence_edge": {"shift_eV": -0.096, "weight_kept_percent": 94, "on_the_dopant_percent": 0.4}, "free_electrons": {"with_the_dopant": {"fermi_level_above_the_conduction_edge_eV": 1.826, "fermi_level_above_the_valence_edge_eV": 4.812, "absorption_edge's_rise_eV": 1.923, "optical_mass_in_electron_masses": 0.599, "unscreened_plasma_energy_eV": 2.37}, "undoped_in_a_uniform_background": {"gap_change_eV": -0.23, "fermi_level_above_the_conduction_edge_eV": 1.899, "absorption_edge's_rise_eV": 1.979, "optical_mass_in_electron_masses": 0.557, "unscreened_plasma_energy_eV": 2.46}, "undoped_with_rigid_bands": {"fermi_level_above_the_conduction_edge_eV": 1.807, "absorption_edge's_rise_eV": 2.117, "optical_mass_in_electron_masses": 0.581, "optical_mass_by_axis": {"across c": 0.606, "along c": 0.538}, "unscreened_plasma_energy_eV": 2.41, "states_at_the_fermi_level_per_eV_cm3": 3.2e+21}}, "band_at_the_fermi_surface": {"slope_over_the_undoped_band's": 0.97, "with_only_the_seven_nearest_put_down_to_the_array": 0.95, "with_the_array's_own_slowing": 0.89, "weight_kept_percent": 77, "on_the_dopant_percent": 0.7, "mostly_in_its_shell": "p", "on_the_replaced_atom_when_undoped_percent": 1.8}, "scattering_potential_for_electrons_eV_ang3": 110.0, "notes": ["The dopant's effect on the Fermi level's depth is uncertain, as another method's note shows."]}, "r²SCAN, a meta-GGA": {"k_mesh": "4×4×4, shifted off Γ", "spin": "It was run without spin.", "outcome": "Each dopant gives 2 free electrons to the host's conduction band, or 2.4×10²¹ cm⁻³.", "undoped_gap_eV": 2.327, "gap_change_eV": -0.049, "conduction_edge": {"shift_eV": -0.131, "weight_kept_percent": 97, "on_the_dopant_percent": 0.7}, "valence_edge": {"shift_eV": -0.083, "weight_kept_percent": 93, "on_the_dopant_percent": 0.3}, "free_electrons": {"with_the_dopant": {"fermi_level_above_the_conduction_edge_eV": 1.744, "fermi_level_above_the_valence_edge_eV": 4.022, "absorption_edge's_rise_eV": 1.992, "optical_mass_in_electron_masses": 0.642, "unscreened_plasma_energy_eV": 2.29}, "undoped_in_a_uniform_background": {"gap_change_eV": -0.047, "fermi_level_above_the_conduction_edge_eV": 1.808, "absorption_edge's_rise_eV": 2.057, "optical_mass_in_electron_masses": 0.607, "unscreened_plasma_energy_eV": 2.36}, "undoped_with_rigid_bands": {"fermi_level_above_the_conduction_edge_eV": 1.797, "absorption_edge's_rise_eV": 2.094, "optical_mass_in_electron_masses": 0.605, "optical_mass_by_axis": {"across c": 0.63, "along c": 0.562}, "unscreened_plasma_energy_eV": 2.36, "states_at_the_fermi_level_per_eV_cm3": 3.4e+21}, "rigid_bands'_change_with_spin_orbit_coupling": {"fermi_level's_depth_eV": -0.001, "optical_mass_percent": 0}}, "band_at_the_fermi_surface": {"slope_over_the_undoped_band's": 0.94, "with_only_the_seven_nearest_put_down_to_the_array": 0.93, "with_the_array's_own_slowing": 0.87, "weight_kept_percent": 80, "on_the_dopant_percent": 0.7, "mostly_in_its_shell": "p", "on_the_replaced_atom_when_undoped_percent": 1.8}, "scattering_potential_for_electrons_eV_ang3": 80.0, "notes": ["The dopant's effect on the Fermi level's depth is uncertain. Against the uniform background it's -0.06 eV by the sampled k-points, but -0.11 eV by the two cells' own k-meshes, of a depth of 1.74 eV."]}, "TASK, a meta-GGA made for band gaps": {"k_mesh": "4×4×4, shifted off Γ", "spin": "It was run without spin.", "outcome": "Each dopant gives 2 free electrons to the host's conduction band, or 2.4×10²¹ cm⁻³.", "undoped_gap_eV": 2.987, "gap_change_eV": -0.098, "conduction_edge": {"shift_eV": -0.188, "weight_kept_percent": 96, "on_the_dopant_percent": 0.6}, "valence_edge": {"shift_eV": -0.089, "weight_kept_percent": 94, "on_the_dopant_percent": 0.3}, "free_electrons": {"with_the_dopant": {"fermi_level_above_the_conduction_edge_eV": 1.745, "fermi_level_above_the_valence_edge_eV": 4.633, "absorption_edge's_rise_eV": 1.949, "optical_mass_in_electron_masses": 0.623, "unscreened_plasma_energy_eV": 2.32}, "undoped_in_a_uniform_background": {"gap_change_eV": -0.09, "fermi_level_above_the_conduction_edge_eV": 1.824, "absorption_edge's_rise_eV": 2.036, "optical_mass_in_electron_masses": 0.573, "unscreened_plasma_energy_eV": 2.42}, "undoped_with_rigid_bands": {"fermi_level_above_the_conduction_edge_eV": 1.806, "absorption_edge's_rise_eV": 2.108, "optical_mass_in_electron_masses": 0.573, "optical_mass_by_axis": {"across c": 0.599, "along c": 0.529}, "unscreened_plasma_energy_eV": 2.42, "states_at_the_fermi_level_per_eV_cm3": 3.2e+21}}, "band_at_the_fermi_surface": {"slope_over_the_undoped_band's": 0.92, "with_only_the_seven_nearest_put_down_to_the_array": 0.9, "with_the_array's_own_slowing": 0.84, "weight_kept_percent": 77, "on_the_dopant_percent": 0.7, "mostly_in_its_shell": "p", "on_the_replaced_atom_when_undoped_percent": 1.7}, "scattering_potential_for_electrons_eV_ang3": 110.0, "notes": ["The dopant's effect on the Fermi level's depth is uncertain. Against the uniform background it's -0.08 eV by the sampled k-points, but -0.14 eV by the two cells' own k-meshes, of a depth of 1.74 eV."]}, "LAK, a meta-GGA made for gaps and bonding": {"k_mesh": "4×4×4, shifted off Γ", "spin": "It was run without spin.", "outcome": "Each dopant gives 2 free electrons to the host's conduction band, or 2.4×10²¹ cm⁻³.", "undoped_gap_eV": 2.704, "gap_change_eV": -0.062, "conduction_edge": {"shift_eV": -0.144, "weight_kept_percent": 97, "on_the_dopant_percent": 0.7}, "valence_edge": {"shift_eV": -0.081, "weight_kept_percent": 93, "on_the_dopant_percent": 0.3}, "free_electrons": {"with_the_dopant": {"fermi_level_above_the_conduction_edge_eV": 1.715, "fermi_level_above_the_valence_edge_eV": 4.357, "absorption_edge's_rise_eV": 1.946, "optical_mass_in_electron_masses": 0.636, "unscreened_plasma_energy_eV": 2.3}, "undoped_in_a_uniform_background": {"gap_change_eV": -0.045, "fermi_level_above_the_conduction_edge_eV": 1.775, "absorption_edge's_rise_eV": 2.023, "optical_mass_in_electron_masses": 0.595, "unscreened_plasma_energy_eV": 2.38}, "undoped_with_rigid_bands": {"fermi_level_above_the_conduction_edge_eV": 1.765, "absorption_edge's_rise_eV": 2.058, "optical_mass_in_electron_masses": 0.595, "optical_mass_by_axis": {"across c": 0.618, "along c": 0.554}, "unscreened_plasma_energy_eV": 2.38, "states_at_the_fermi_level_per_eV_cm3": 3.3e+21}}, "band_at_the_fermi_surface": {"slope_over_the_undoped_band's": 0.93, "with_only_the_seven_nearest_put_down_to_the_array": 0.92, "with_the_array's_own_slowing": 0.87, "weight_kept_percent": 80, "on_the_dopant_percent": 0.7, "mostly_in_its_shell": "p", "on_the_replaced_atom_when_undoped_percent": 1.7}, "scattering_potential_for_electrons_eV_ang3": 91.0, "notes": ["The dopant's effect on the Fermi level's depth is uncertain. Against the uniform background it's -0.06 eV by the sampled k-points, but -0.11 eV by the two cells' own k-meshes, of a depth of 1.71 eV."]}, "agreement": "The methods agree on the number of free carriers. At the undoped lattice the gap narrows in HSE06, r²SCAN, TASK and LAK. Against the rigid bands', the optical mass changes by no more than 8% in HSE06, r²SCAN and LAK, and rises in TASK. That difference may be due to the correction for the array, rather than to the functionals."}, "run_times": ["PBEsol relaxation of a doped cell in VASP, 12 runs (32 to 72 atoms): 73 to 535 s each on 8 vCPUs (AMD EPYC, Intel Xeon).", "r²SCAN relaxation of a doped cell in VASP, 4 runs (32 to 72 atoms): 982 to 4,231 s each on 32 vCPUs (AMD EPYC, Intel Xeon).", "r²SCAN relaxation of a doped cell in VASP, 4 runs (32 atoms): 901 to 2,374 s each on 16 vCPUs (AMD EPYC).", "r²SCAN bands of the doped cell in VASP (72 atoms): 774 s on 32 vCPUs (Intel Xeon).", "r²SCAN stress of the doped cell in VASP (72 atoms): 1,224 s on 16 vCPUs (Intel Xeon).", "r²SCAN stress of the undoped cell in VASP (72 atoms): 1,256 s on 16 vCPUs (AMD EPYC).", "r²SCAN bands of the undoped cell in VASP (72 atoms): 531 s on 32 vCPUs (AMD EPYC).", "r²SCAN bands of the undoped cell with carriers in a uniform background in VASP (72 atoms): 533 s on 32 vCPUs (AMD EPYC).", "TASK bands of the doped cell in VASP (72 atoms): 874 s on 32 vCPUs (AMD EPYC).", "TASK bands of the undoped cell in VASP (72 atoms): 684 s on 32 vCPUs (AMD EPYC).", "TASK bands of the undoped cell with carriers in a uniform background in VASP (72 atoms): 829 s on 32 vCPUs (AMD EPYC).", "LAK bands of the doped cell in VASP (72 atoms): 952 s on 32 vCPUs (Intel Xeon).", "LAK bands of the undoped cell in VASP (72 atoms): 730 s on 32 vCPUs (AMD EPYC).", "LAK bands of the undoped cell with carriers in a uniform background in VASP (72 atoms): 935 s on 32 vCPUs (AMD EPYC).", "HSE06 bands of the doped cell in VASP (72 atoms): 4,436 s on 32 vCPUs (AMD EPYC).", "HSE06 bands of the undoped cell in VASP (72 atoms): 4,634 s on 32 vCPUs (AMD EPYC).", "HSE06 bands of the undoped cell with carriers in a uniform background in VASP (72 atoms): 3,620 s on 32 vCPUs (Intel Xeon)."]}